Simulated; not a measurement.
{"formula": "Hf5PtZn4", "space_group": "P4/mmm", "property": "Bader charges", "method": {"name": "r²SCAN, with Bader's analysis of the density", "program": "our DFT code", "known_error": "In our tests on over 100 crystals, our DFT code's and VASP's mean charges of an element differed by 0.01 e in the median, and by about 0.3 e at most, in perchlorates, where our DFT code's match a calculation with all the electrons."}, "notes": ["Sites are numbered by element in the order of the structure's list, and are given only where an element's atoms differ by 0.05 e or more.", "A Bader charge is not an oxidation state: in a salt it's usually smaller, and in an alloy it also counts how the atoms share the space.", "Our own script averages the atoms' charges, and gives any maximum of the density on a bond between two like atoms of a non-metal or metalloid to those atoms.", "Electrons between the atoms, as in an electride, count as an atom's unless the density has a maximum there.", "The values leave out spin–orbit coupling."], "structure": {"cell": {"a": 3.32, "c": 16.114}, "sites": [["Hf", "1a", 0, 0, 0], ["Hf", "2g", 0, 0, 0.1997], ["Hf", "2g", 0, 0, 0.4003], ["Pt", "1d", 0.5, 0.5, 0.5], ["Zn", "2h", 0.5, 0.5, 0.0997], ["Zn", "2h", 0.5, 0.5, 0.2978]], "relaxed_in": "r²SCAN", "starting_structure": "a calculated one from the Alexandria database"}, "values": {"mean_charges_e": {"Hf": 1.22, "Pt": -1.94, "Zn": -1.05}, "charges_of_unlike_sites_e": {"Hf1": 1.07, "Hf2": 1.07, "Hf3": 1.46}, "mean_basin_volumes_Å3": {"Hf": 15.9, "Pt": 23.8, "Zn": 18.6}}, "ground_state": {"method": "r²SCAN", "program": "our DFT code", "energy_above_hull_meV_per_atom": 55, "magnetic_order": "none"}, "run_times": {"this_property": ["Our DFT code, r²SCAN single point with Bader charges (10 atoms, 484 k-points): 43 s on 4 vCPUs (Intel Xeon)."]}}